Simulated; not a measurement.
{"formula": "MnF4", "space_group": "I4_1md", "property": "magnetocrystalline anisotropy and orbital moments", "method": {"name": "r²SCAN with spin–orbit coupling, in the projected form, by second variation, without the spins' canting", "program": "dft", "known_error": "On insulators with first-row d³ or high-spin d⁵ ions in our tests, it missed the measured anisotropy by up to 0.35 meV per magnetic atom. On eight of those in the DFT code, second variation missed by up to 0.13 meV, which was half of that crystal's measured value, and gave the wrong sign for one with a tiny anisotropy. r²SCAN has no unique form for spins that can tilt. On 60 random magnets with small cells, in the DFT code but with older PAW data and coarser k-meshes, the spin–orbit part in its multicollinear form, which we trust less, differed from the projected form's by a median of 21%, and had the other sign for 6."}, "notes": ["The anisotropy field is 2K/M, the magnetic hardness is √(K/μ₀M²), and the bound on the energy product is for a coercivity as large as that field.", "The anisotropy is for 0 K, and includes the dipolar energy. We haven't tested the orbital moments against measurements.", "An element's sites are numbered as they come in the structure.", "The remaining notes are on the crystal's structure and ground state.", "In our tests on five chlorides and bromides, the gap in r²SCAN with a U was up to 1.5 eV too narrow. We have tested no fluoride, whose gap may be several eV too narrow.", "r²SCAN+U can choose the wrong magnetic order, or give one to a crystal that really has none."], "caution": "Some of these results are doubtful; see the notes after them.", "structure": {"cell": {"a": 6.323, "c": 5.707}, "sites": [["Mn", "4a", 0, 0, 0], ["F", "8b", 0, 0.2004, 0.7998], ["F", "8b", 0, 0.206, 0.2543]], "relaxed_in": "r²SCAN+U (U = 1.7 eV on Mn)", "starting_structure": "a calculated one from the Alexandria database"}, "values": {"anisotropy_constant_MJ_per_m3": 0.22, "anisotropy_energy_meV_per_magnetic_atom": 0.079, "easy_axis": "c", "direction_is_clear_of_the_known_error": false, "anisotropy_field_T": 0.91, "magnetic_hardness_parameter": 0.86, "bound_on_the_energy_product_kJ_per_m3": 75, "spin_magnetisation_T": 0.61, "orbital_moments_μB": {"spins along c": {"Mn": -0.019, "F1": 0.002}, "spins along a": {"Mn": -0.015, "F1": 0.003}}}, "ground_state": {"method": "r²SCAN+U", "program": "dft", "energy_above_hull_meV_per_atom": 0, "magnetic_order": "ferromagnetic"}, "notes_on_the_results": {"notes": ["Spin–orbit coupling is added to the collinear state by second variation. In r²SCAN the spin moments within atomic spheres are Mn 2.31, F1 0.09 μB. This calculation leaves out the U, so its moments and gap differ from the ground state's. Without spin–orbit coupling, and on a rough k-mesh, the gap is about 2.2 eV.", "The easy axis comes out as c. Spins at right angles to it, along a, cost 0.079 meV per magnetic atom more, so K = 0.221 MJ/m³. In our tests on insulators semilocal functionals have missed by as much as this K, so which direction is easiest is in some doubt.", "In meV per magnetic atom, the energy along a less that along c is made of +0.086 from spin–orbit coupling in second variation and −0.007 from the dipolar fields between the atoms (without a sample's shape). Half the change in each element's spin–orbit energy is Mn +0.094, F −0.007. That splits what two elements cause together equally between them, and would add up to the first part if second order were exact.", "Orbital moments are means over a site's atoms, projected on orthogonalised (Löwdin) atomic orbitals, in second variation, and positive where parallel to the atom's spin.", "The dipolar part is summed over the spin density of the run without spin–orbit coupling. It leaves out each atom's field on itself, taking an atom to be all the points that lie nearest to it. With touching spheres as the atoms, it would be −0.006 meV per magnetic atom, in place of −0.007.", "In its projected form, r²SCAN sees the spin density only along the direction that is being tested, so a tilt of the spins away from that direction has no exchange field. Symmetry lets the spins cant when they lie along some of these directions. The projected form leaves out the energy of that canting, which can exceed the whole anisotropy, and reverse its sign. Second variation in the multicollinear form, which includes canting but can also give an ion a false anisotropy, above all one of spin ½, would make the whole energy along a less that along c +0.067 meV per magnetic atom, in place of +0.079.", "The finest k-mesh has 1,000 points, with a smearing of 0.05 eV. The directions are compared by their free energies at that smearing. The PAW data and the cutoff, of 627 eV, are the defaults of the DFT code."]}, "run_times": {"this_property": ["r²SCAN single point (10 atoms, 5×5×5 k-mesh, spin-polarised): 12 s on 4 vCPUs (Intel Xeon).", "NumPy and SciPy, dipolar sum over the spin density: 6 s on 4 vCPUs (Intel Xeon).", "r²SCAN single point with force-theorem magnetic anisotropy, continued from the converged state, 2 runs (10 atoms, 5×5×5 k-mesh, 10×10×10 k-mesh for the non-self-consistent bands, spin-polarised): 2.2 to 2.8 min each on 4 vCPUs (Intel Xeon).", "Together these used 21 vCPU-minutes."]}}